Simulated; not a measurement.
{"formula": "BaPd(PO4)2", "space_group": "C2/m", "property": "point defect", "of": {"defect": "K on Ba's site"}, "method": {"name": "HSE06 supercell at one k-point, with the atoms held where r²SCAN left them after a search in PBEsol, and corrected for its size", "program": "VASP 6.6.1, with our DFT code for the band gap and the permittivities, and pydefect 0.10.1 for the correction"}, "notes": ["Charges from +1 to −1 were calculated, in a supercell of 96 atoms whose images lie 10.6 Å apart. There, at one mean-value k-point, away from Γ, VASP relaxed ten defect structures with PBEsol, and then, with r²SCAN, the best at each charge that the defect held. A relaxation stops, often at its first step in the second functional, once it is predicted to gain under 4 meV more in the first or 8 meV in the second, and that gain is counted. One that runs out of steps may have up to 50 meV left. The size correction (after Kumagai and Oba) uses a static permittivity of 7.2 to 12.8 by axis.", "Only the nearest neighbours are listed, so longer bonds may be left out.", "In such a compound of Pd, HSE06's gap may be too wide as well as too narrow, and the levels' depths err with it.", "The remaining notes are on the crystal's structure and ground state.", "In our tests on compounds of Rh, Ir, Pd, Pt or Au with oxygen or a halogen, the gap in r²SCAN was typically 30 to 50% narrower than HSE06's, which may itself be too wide."], "caution": "Some of these results are doubtful; see the notes after them.", "values": {"host_band_gap_eV": 2.6, "stable_charges": [0, -1], "further_charges_may_be_stable": true, "transition_levels": [{"charges": "0/-1", "above_valence_band_eV": null, "below_conduction_band_eV": null}]}, "structure": {"cell": {"a": 7.972, "b": 5.216, "c": 7.779, "beta": 95.59}, "sites": [["Ba", "2a", 0, 0, 0], ["Pd", "2c", 0, 0, 0.5], ["P", "4i", 0.3747, 0, 0.6963], ["O", "4i", 0.2471, 0, 0.5371], ["O", "4i", 0.3152, 0, 0.8753], ["O", "8j", 0.0098, 0.2577, 0.3118]], "relaxed_in": "r²SCAN", "starting_structure": "a calculated one from the Open Quantum Materials Database"}, "ground_state": {"method": "r²SCAN", "program": "our DFT code", "energy_above_hull_meV_per_atom": 2, "magnetic_order": "none"}, "notes_on_the_results": {"notes": ["VASP then ran HSE06 on two of the defect's structures and on the perfect cell, with the atoms held. Those are the states that were stable in r²SCAN or might become so, and the hybrid hasn't tested any other charge. The valence-band top is the perfect cell's highest level, moved by r²SCAN's step from its k-point to the true top, and the gap of 2.6 eV is HSE06's by our DFT code.", "As the Fermi level rises through the gap, the defect's charge goes from 0 to −1. (0/−1) isn't settled: at a charge of 0, the search for a trapped hole found only one that has at most a quarter of its orbital on any one atom, and whose depth this method can't give. Such a carrier can still be a small polaron that one atom shares with its neighbours. By r²SCAN or r²SCAN+rVV10, with the self-interaction taken out, most that we examined had over two thirds of their orbital on seven atoms. It isn't known whether the defect can turn positive.", "Counting from the valence-band top, the study from r²SCAN's energies, in the same gap, has (0/−1) not settled.", "At a charge of −1, it has 10 O at 2.75 to 3.21 Å, where Ba had 10 O at 2.77 to 3.10 Å.", "In HSE06 some of the charge is in a band at a charge of 0, so that state is left out.", "These further numbers aren't settled. A state at a charge of 0 isn't counted, since some of the charge is in a band. If it is counted, then by HSE06's own states, at 0 and −1, (0/−1) lies 0.32 eV above the valence-band top. The energy of a hole in a wide orbital depends on the cell. At its one k-point, the perfect crystal's highest filled level lies 0.07 eV below the valence-band top, and the hole gains up to 0.10 eV by exchange with itself."], "on_the_method": {"known_error": "Only two deep acceptors' levels were checked, which were 0.06 and 0.13 eV deeper than measured."}}, "run_times": {"this_property": ["Our DFT code, r²SCAN single point (12 atoms, 64 k-points): 9 s on 4 vCPUs (Intel Xeon).", "Our DFT code, HSE06 single point with band energies (12 atoms, 108 k-points, bands at 9 k-points): 4.3 min on 16 vCPUs (Intel Xeon).", "Our DFT code, r²SCAN single point with band energies (12 atoms, 108 k-points, bands at 4 k-points): 15 s on 4 vCPUs (Intel Xeon).", "Our DFT code, r²SCAN DFPT Γ-point phonons, permittivity and Born charges with their ground state (12 atoms, 96 k-points, further k-points of its own for the field's response): 31 s on 16 vCPUs (Intel Xeon).", "pydefect, finite-size charge corrections, 18 runs: 2 to 4 s each on 4 vCPUs (AMD EPYC), summing to 54 s.", "Its runs, timed or not, include those on the perfect crystal, and the semilocal search for the defect's structures."]}}